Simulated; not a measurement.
{"formula": "LaInF6", "space_group": "Fm-3m", "property": "surface energy and band edges", "of": {"face": "(1 1 1)", "termination": "half a plane of La, with 3 F at 1.35 Å beneath it as cut"}, "method": {"name": "r²SCAN on a slab", "program": "dft"}, "notes": ["The cut leaves half of one plane on each side, and a face that ends in a whole plane can have very different values.", "The cut breaks 8.9 La–F (2.33 Å) bonds per nm², for the two new faces together.", "The slab is bare and stoichiometric. A learned potential (PET-OMat) chose its cut and starting positions, from which r²SCAN relaxed it, with its middle held.", "The remaining notes are on the crystal's structure and ground state.", "The gap of a halide in r²SCAN is typically 25 to 35% too narrow, by our tests."], "caution": "Some of these results are doubtful; see the notes after them.", "values": {"surface_energy_J_per_m2": null, "ionisation_energy_eV": null, "electron_affinity_eV": null}, "structure": {"cell": {"a": 8.814}, "sites": [["La", "4a", 0, 0, 0], ["In", "4b", 0.5, 0.5, 0.5], ["F", "24e", 0.2644, 0, 0]], "relaxed_in": "r²SCAN", "starting_structure": "a calculated one from the Alexandria database", "slab": {"atoms": 48, "thickness_A": 15.3, "surface_cell": {"a": 6.23, "b": 10.79, "gamma": 90.0}}}, "ground_state": {"method": "r²SCAN", "program": "dft", "energy_above_hull_meV_per_atom": 93, "magnetic_order": "none"}, "notes_on_the_results": {"notes": ["More than 3.5 Å below the face, neighbouring atoms move 0.9 Å against each other as the slab relaxes, so it may no longer be a piece of this crystal. So its figures are unreliable, and none is given as a value."], "on_the_method": {"known_error": "None applies, since it gives no value."}}, "run_times": {"this_property": ["The learned potential PET-OMat, first guess at the structure, which DFT may not use (8 atoms): 7 s on 4 vCPUs (Intel Xeon).", "The learned potential PET-OMat, screening and relaxations of candidate slabs, 3 runs (at most 128 atoms): from 98 s (1 face) to 11 min (7 faces) on 16 vCPUs, summing to 16 min.", "r²SCAN relaxation in a fixed cell, 9 runs (cell with vacuum): from 8 s (24 atoms, 9 k-points, 6 steps) to 46 s (72 atoms, 4 k-points, 8 steps) on 16 vCPUs, summing to 3.5 min.", "r²SCAN single point, 9 runs: from 7 s (8 atoms, 96 k-points) to 36 s (40 atoms, 16 k-points, cell with vacuum) on 4 vCPUs, summing to 2.8 min.", "r²SCAN single point, 7 runs (cell with vacuum): from 8 s (48 atoms, 4 k-points) to 36 s (48 atoms, 9 k-points) on 16 vCPUs, summing to 2.4 min.", "r²SCAN single point with band energies, 4 runs (cell with vacuum): from 19 s (40 atoms, 16 k-points, bands at 10 k-points) to 1.9 min (72 atoms, 9 k-points, bands at 15 k-points) on 16 vCPUs, summing to 4.0 min.", "r²SCAN single point with band energies, 2 runs (8 atoms, bands at 1 k-point): 4 s (3×3×3 k-mesh) and 4 s (4×4×4 k-mesh) on 4 vCPUs (Intel Xeon).", "HSE06 single point with band energies (8 atoms, 3×3×3 k-mesh, bands at 1 k-point): 7 s on 16 vCPUs (AMD EPYC).", "HSE06 single point, 4 runs (4 k-points, cell with vacuum): from 12 s (24 atoms) to 3.0 min (48 atoms) on 16 vCPUs, summing to 4.7 min.", "Together these used 8.3 vCPU-hours.", "These runs were for 5 cuts of its faces together."]}}